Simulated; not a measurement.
{"formula": "Na3Mn3CrSe8", "space_group": "R-3m", "property": "band gap", "method": {"name": "HSE06, without phonons or spin–orbit coupling", "program": "dft", "known_error": "In our tests HSE06 and r²SCAN disagreed on which magnets are half-metals, as on Co₂MnSi and Co₂FeSi, and we have no test of one spin's gap against measurement."}, "notes": ["HSE06 exaggerates a metal's splitting of the spins, and can make a half-metal of one that really has no such gap, or no moments.", "The calculation keeps the crystal's symmetry, so it could miss a gap that needs orbitals or charges to order, or atoms to pair.", "The remaining notes are on the crystal's structure and ground state.", "Without a U, r²SCAN can turn an insulating sulfide or selenide with moments into a metal, as r²SCAN did GaV₄S₈ in our tests, though most such metals had no gap in HSE06 either.", "r²SCAN can give a metal moments that are too large, or that the real one lacks, and can choose the wrong order."], "structure": {"cell": {"a": 7.424, "c": 20.903}, "sites": [["Na", "9d", 0.5, 0, 0.5], ["Mn", "9e", 0.5, 0, 0], ["Cr", "3a", 0, 0, 0], ["Se", "6c", 0, 0, 0.2638], ["Se", "18h", 0.1661, 0.8339, 0.0664]], "relaxed_in": "r²SCAN", "starting_structure": "a calculated one from the Alexandria database"}, "values": {"band_gap_eV": 0.0, "gap_of_one_spin_eV": 2.49}, "ground_state": {"method": "r²SCAN", "program": "dft", "energy_above_hull_meV_per_atom": 9, "band_gap_eV": 0.0, "magnetic_order": "ferromagnetic"}, "notes_on_the_results": {"notes": ["It is a half-metal in HSE06: the minority spin has a gap of 2.49 eV, with the Fermi level about 0.5 eV above the gap's lower edge.", "In r²SCAN it is a half-metal too."]}, "run_times": {"this_property": ["HSE06 single point with band energies (15 atoms, 4×4×4 k-mesh, bands at 1 k-point, spin-polarised): 52 s on 16 vCPUs (AMD EPYC).", "HSE06 single point with band energies (15 atoms, 4×4×4 k-mesh, bands at 1 k-point, spin-polarised): 2.9 min on 32 vCPUs (Intel Xeon).", "PBEsol+U single point, 6 runs (15 atoms, 2×2×2 k-mesh, spin-polarised): 5 to 7 s each on 4 vCPUs (AMD EPYC), summing to 38 s.", "PBEsol+U search for the lowest filling of the orbitals (15 atoms, 2×2×2 k-mesh, spin-polarised, light settings): 8 s on 4 vCPUs (AMD EPYC).", "Together these used 1.8 vCPU-hours."]}}